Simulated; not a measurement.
{"formula": "Tl2UO2F4", "space_group": "C2/m", "property": "relaxed structure and formation energy", "method": {"name": "r²SCAN+rVV10", "program": "dft", "known_error": "On compounds of Pa to Cm in our tests, with or without rVV10, it missed over 50 measured formation enthalpies by 0.07 to 0.08 eV per atom and 147 volumes by 2.2% on average. Its competing phases and elements may have used any of our builds. Put on one zero, their energies agreed within 0.13 meV per atom in nine of ten, but about one magnetic run in fifty ended in another state."}, "notes": ["A learned potential took the relaxation's first steps, and DFT finished it. No distortion of lower symmetry was looked for, except any that an order of spins or orbitals brings, so the crystal may be unstable against one.", "The values with spin–orbit coupling rest on a further run, with no atom moved. All the others leave it out. With Pa to Cm we haven't tested the coupling's effect on the formation energy against measurement, and it can differ much between functionals and between programs.", "The hull is built from a list of measured and predicted phases of these elements, in the same method. Most of those were relaxed by a learned potential and then loosely by DFT, which in a few left the potential's cell as it was.", "In our tests the cohesive energies of Th to Cm missed by up to 1 eV per atom.", "Without spin–orbit coupling, which lowers free atoms of Tl, Pb, Bi and Po, the cohesive energy is too high.", "The formation energy is relative to hcp Tl, α-U, O₂ molecules and F₂ molecules.", "Our list of phases has no other structure of this formula, so none was compared.", "Uranium has no stable isotope, so this crystal is radioactive.", "Where empty 5f levels set the gap, that in r²SCAN+rVV10 can be far narrower than a hybrid functional's, and we haven't tested it against measurement.", "With spin–orbit coupling a gap in r²SCAN+rVV10 is usually too narrow, so it needn't be nearer the real one than the gap without."], "values": {"formation_energy_eV_per_atom": -2.823, "energy_above_hull_meV_per_atom": 0, "cohesive_energy_eV_per_atom": 5.04, "band_gap_eV": 2.37, "gap_is_direct": true, "least_direct_gap_eV": 2.37, "density_g_per_cm3": 8.05, "volume_Å3_per_atom": 17.3, "magnetic_order": "none", "formation_energy_with_spin_orbit_eV_per_atom": -2.795, "band_gap_with_spin_orbit_eV": 2.21, "least_direct_gap_with_spin_orbit_eV": 2.22, "dimensions_of_bonding": 3, "is_polar": false, "nearest_neighbours_Å": {"U–O": 1.82, "U–F": 2.2, "Tl–F": 2.7}, "neighbours": {"Tl": "8 F (2 at 2.70 and 6 at 3.07 to 3.16 Å) and 1 O at 2.82 Å [2 more O at 3.20 Å]", "U": "2 O at 1.82 Å (180° apart) and 4 F at 2.20 Å [UO₂F₄ octahedron, uneven bonds, angles 85 to 95°]", "O": "1 U at 1.82 Å and 1 Tl at 2.82 Å", "F": "1 U at 2.20 Å and 4 Tl (1 at 2.70 and 3 at 3.07 to 3.16 Å)"}, "shortest_distances_of_other_pairs_Å": {"Tl–Tl": 3.83, "Tl–U": 3.89}, "lowest_mixture_of_other_formulas": [{"formula": "Tl2UF7", "space_group": "C2/c", "share_of_atoms": 0.556, "formation_energy_eV_per_atom": -3.122, "structure_is_from": "Alexandria"}, {"formula": "Tl2U2O7", "space_group": "Imma", "share_of_atoms": 0.306, "formation_energy_eV_per_atom": -2.672, "structure_is_by_analogy": true}, {"formula": "TlOF", "space_group": "Pnma", "share_of_atoms": 0.083, "formation_energy_eV_per_atom": -1.459, "structure_is_from": "OQMD"}, {"formula": "TlF", "space_group": "Pbcm", "share_of_atoms": 0.056, "formation_energy_eV_per_atom": -1.889, "structure_is_from": "the Materials Project"}], "energy_above_that_mixture_meV_per_atom": -46}, "structure": {"cell": {"a": 10.413, "b": 6.322, "c": 4.732, "beta": 92.18}, "sites": [["Tl", "4i", 0.3363, 0, 0.6702], ["U", "2a", 0, 0, 0], ["O", "4i", 0.14, 0, 0.2416], ["F", "8j", 0.0896, 0.2565, 0.7644]], "relaxed_in": "r²SCAN+rVV10", "before_relaxation": {"source": "a calculated one, made by putting other elements into a structure from the Materials Project or the Crystallography Open Database and relaxing it with the learned potential PET-OMat", "space_group": "C2/m", "cell": {"a": 10.828, "b": 6.519, "c": 5.067, "beta": 92.92}, "sites": [["Tl", "4i", 0.3339, 0, 0.6114], ["U", "2a", 0, 0, 0], ["O", "4i", 0.1366, 0, 0.2352], ["F", "8j", 0.0877, 0.2435, 0.7733]]}}, "notes_on_the_results": {"notes": ["Through its 1 O and 8 F, Tl shares faces with 2 Tl, edges with 6 Tl and 3 U, and corners with 4 Tl and 3 U. Through its 2 O and 4 F, U shares edges with 6 Tl, and corners with 6 Tl.", "The relaxed crystal is itself among the listed phases, one from Alexandria.", "No moments survive from a start with parallel spins.", "The band gap is direct, at the zone-boundary point k = (1, 0, −0.5). The conduction bands are as low at a point near k = (0.06, 0.63, −0.5), to within 0.01 eV. Here k is in the reciprocal axes of the conventional cell."]}, "run_times": {"relaxation_and_ground_state": ["The learned potential PET-OMat, first guess at the structure, which DFT may not use (9 atoms): 6 s on 4 vCPUs (AMD EPYC).", "r²SCAN+rVV10 single point, 2 runs (9 atoms): 9 s (48 k-points) and 14 s (50 k-points, spin-polarised) on 4 vCPUs (AMD EPYC).", "r²SCAN+rVV10 relaxation (9 atoms, 50 k-points, 13 steps): 2.2 min on 4 vCPUs (AMD EPYC).", "r²SCAN+rVV10 relaxation (9 atoms, 252 k-points, 2 steps): 21 s on 16 vCPUs (AMD EPYC).", "r²SCAN+rVV10 single point with band energies (9 atoms, 60 k-points, bands at 127 k-points): 34 s on 16 vCPUs (Intel Xeon).", "r²SCAN+rVV10 single point with band energies (9 atoms, 60 k-points, bands at 31 k-points): 14 s on 4 vCPUs (Intel Xeon).", "r²SCAN+rVV10+SOC single point with band energies, 2 runs (9 atoms, 48 k-points): 7 s (bands at 11 k-points) and 10 s (with a search for the band edges over many further k-points) on 16 vCPUs (AMD EPYC).", "Together these used 31 vCPU-minutes."]}}